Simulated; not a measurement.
{"formula": "C9H25NOPbSi2", "space_group": "P-1", "property": "Bader charges", "method": {"name": "r²SCAN+rVV10, with Bader's analysis of the density", "program": "our DFT code", "known_error": "In our tests on over 100 crystals, our DFT code's and VASP's mean charges of an element differed by 0.01 e in the median, and by about 0.3 e at most, in perchlorates, where our DFT code's match a calculation with all the electrons."}, "notes": ["Sites are numbered by element in the order of the structure's list, and are given only where an element's atoms differ by 0.05 e or more.", "A Bader charge is not an oxidation state: in a salt it's usually smaller, and in an alloy it also counts how the atoms share the space.", "Our own script averages the atoms' charges, and gives any maximum of the density on a bond between two like atoms of a non-metal or metalloid to those atoms.", "The values leave out spin–orbit coupling.", "The remaining notes are on the crystal's structure and ground state.", "In a crystal of molecules, the gap in r²SCAN+rVV10 was typically 35 to 45% narrower than by G₀W₀ in our tests.", "With spin–orbit coupling a gap in r²SCAN+rVV10 is usually too narrow, so it needn't be nearer the real one than the gap without."], "values": {"mean_charges_e": {"N": -2.16, "H": 0.01, "Pb": 1.26, "Si": 3.0, "C": -0.46, "O": -1.18}, "charges_of_unlike_sites_e": {"C1": -0.02, "C2": -0.77, "C3": -0.77, "C4": 0.55, "C5": -0.77, "C6": -0.04, "C7": -0.76, "C8": -0.77, "C9": -0.76}, "mean_basin_volumes_Å3": {"N": 19.4, "H": 7.4, "Pb": 27.5, "Si": 4.1, "C": 12.3, "O": 13.4}}, "structure": {"cell": {"a": 7.182, "b": 10.369, "c": 11.415, "alpha": 86.29, "beta": 70.69, "gamma": 70.79}, "sites": [["N", "2i", 0.1579, 0.285, 0.2795], ["H", "2i", 0.028, 0.933, 0.7854], ["H", "2i", 0.0421, 0.1865, 0.717], ["H", "2i", 0.0532, 0.3275, 0.7907], ["H", "2i", 0.0694, 0.0621, 0.0506], ["H", "2i", 0.1295, 0.5141, 0.8685], ["H", "2i", 0.1311, 0.6394, 0.9636], ["H", "2i", 0.1706, 0.0015, 0.3983], ["H", "2i", 0.1508, 0.7416, 0.1395], ["H", "2i", 0.1294, 0.109, 0.5242], ["H", "2i", 0.2417, -0.0037, 0.136], ["H", "2i", 0.2669, 0.6297, 0.8036], ["H", "2i", 0.277, 0.5255, 0.2414], ["H", "2i", 0.2437, 0.7724, 0.3895], ["H", "2i", 0.2997, 0.2573, 0.9182], ["H", "2i", 0.3149, 1.0103, 0.7648], ["H", "2i", 0.3686, 0.9742, 0.466], ["H", "2i", 0.3542, 0.3715, 0.0006], ["H", "2i", 0.3904, 0.2737, 0.5083], ["H", "2i", 0.3659, 0.794, 0.6089], ["H", "2i", 0.3357, 0.8729, 0.8641], ["H", "2i", 0.4254, 0.7158, 0.2394], ["H", "2i", 0.4392, 0.6093, 0.3652], ["H", "2i", 0.4884, 0.194, -0.0067], ["H", "2i", 0.4579, 0.3652, 0.3728], ["H", "2i", 0.4672, -0.0097, 0.862], ["Pb", "2i", 0.1251, 0.5581, 0.5942], ["Si", "2i", 0.1234, 0.2528, 0.1433], ["Si", "2i", 0.3518, 0.1725, 0.328], ["C", "2i", 0.0524, 0.7178, 0.2282], ["C", "2i", 0.1005, 0.0785, 0.1351], ["C", "2i", 0.1242, 0.6205, 0.8722], ["C", "2i", 0.1841, 0.6212, 0.2984], ["C", "2i", 0.2466, 0.0527, 0.4395], ["C", "2i", 0.3316, 0.6831, 0.3248], ["C", "2i", 0.3374, 0.2704, 0.0011], ["C", "2i", 0.4229, 0.9344, 0.8037], ["C", "2i", 0.4689, 0.2632, 0.4077], ["O", "2i", 0.0497, 0.5902, 0.412]], "relaxed_in": "r²SCAN+rVV10", "starting_structure": "a measured one from the Crystallography Open Database"}, "ground_state": {"method": "r²SCAN+rVV10", "program": "our DFT code", "energy_above_hull_meV_per_atom": 122, "magnetic_order": "none"}, "notes_on_the_results": {"notes": ["The basins leave out 4% of the cell, where the density is under 0.001 electrons per bohr³.", "The remaining notes are on the crystal's structure and ground state.", "Its volume ends 5% smaller than in the measured structure from which it began. The calculation leaves out thermal and zero-point expansion."]}, "run_times": {"this_property": ["Our DFT code, r²SCAN+rVV10 single point with Bader charges (78 atoms, 60 k-points): 42 s on 16 vCPUs (AMD EPYC)."]}}